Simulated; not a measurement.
{"formula": "KSc(SO4)2", "space_group": "P-3m1", "property": "lattice thermal conductivity", "of": {"temperature_K": 300}, "method": {"name": "harmonic phonons by finite displacements in r²SCAN", "program": "Our DFT code for the forces and phonopy 4.13 for the interpolation, with our own scripts for the force constants and sums", "known_error": "In our tests of r²SCAN, 11 of 136 crystals with a measured structure had an imaginary mode, and in 7 crystals whose lowest mode was at 20i to 73i cm⁻¹, VASP's lay within 9 cm⁻¹ of it."}, "notes": ["The remaining notes are on the crystal's structure and ground state.", "The gap in r²SCAN is typically 20 to 30% too narrow, by our tests."], "caution": "Some of these results are doubtful; see the notes after them.", "values": {"conductivity_W_per_m_K": null}, "structure": {"cell": {"a": 5.244, "c": 7.539}, "sites": [["K", "1a", 0, 0, 0], ["Sc", "1b", 0, 0, 0.5], ["S", "2d", "1/3", "2/3", 0.2626], ["O", "2d", "1/3", "2/3", 0.0712], ["O", "6i", 0.1805, 0.8195, 0.3323]], "relaxed_in": "r²SCAN", "starting_structure": "a calculated one from the Materials Cloud three-dimensional crystals database, as copied in the data set Massive Atomic Diversity"}, "ground_state": {"method": "r²SCAN", "program": "our DFT code", "energy_above_hull_meV_per_atom": 13, "magnetic_order": "none"}, "notes_on_the_results": {"notes": ["No conductivity was calculated, since the Boltzmann equation needs every phonon to be real.", "There are imaginary modes at 4 of the 4 wavevectors that were calculated. The lowest calculated mode is 79i cm⁻¹ at Γ. It has 100% of its kinetic energy on O, and moves the atoms mostly perpendicular to c. O moves furthest. So the crystal would distort at 0 K, unless zero-point motion prevents it. Heat can make such a structure stable, which harmonic phonons can't show.", "The remaining notes are on the crystal's structure and ground state.", "The crystal lies 13 meV per atom above another structure of this formula, one from the Materials Project in space group C2/m."]}, "run_times": {"this_property": ["Our DFT code, r²SCAN single point, 13 runs (12 atoms, 72 k-points): 11 to 19 s each on 4 vCPUs (AMD EPYC), summing to 3.6 min.", "Our DFT code, r²SCAN single point, 29 runs (24 atoms, 36 k-points): 7 to 12 s each on 16 vCPUs (AMD EPYC), summing to 4.8 min.", "Our DFT code, r²SCAN DFPT permittivity and Born charges with their ground state (12 atoms, 75 k-points, further k-points of its own for the field's response): 11 s on 16 vCPUs (AMD EPYC).", "phonopy, phonon spectrum and thermal properties from given force constants (12 atoms): 3 s on 4 vCPUs (AMD EPYC).", "phonopy, phonon density of states from given force constants (12 atoms): 2 s on 4 vCPUs (AMD EPYC).", "Together these used 94 vCPU-minutes."]}}